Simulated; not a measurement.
{"formula": "C4H14F6N8S2Si", "space_group": "P-1", "property": "band gap", "method": {"name": "HSE06, without phonons or spin–orbit coupling, but for the values that name the coupling", "program": "dft", "known_error": "In our tests on crystals of molecules or rare-gas atoms, HSE06's gap was 2 to 4.6 eV narrower than our G₀W₀'s and 3.8 narrower than one measured band gap, though 0.3 above one edge of absorption."}, "notes": ["Coordinates of k are in the reciprocal axes of the conventional cell."], "structure": {"cell": {"a": 6.341, "b": 7.251, "c": 7.852, "alpha": 84.44, "beta": 83.69, "gamma": 67.62}, "sites": [["Si", "1a", 0, 0, 0], ["C", "2i", 0.3347, 0.3794, 0.8156], ["C", "2i", 0.4868, 0.77, 0.4613], ["N", "2i", 0.1662, 0.5323, 0.7524], ["N", "2i", 0.2907, 0.9094, 0.5184], ["N", "2i", 0.3632, 0.3566, 0.9816], ["N", "2i", 0.4876, 0.2361, 0.7149], ["H", "2i", 0.0687, 0.6448, 0.8277], ["H", "2i", 0.1513, 0.5422, 0.6233], ["H", "2i", 0.1873, 1.01, 0.4353], ["H", "2i", 0.2657, 0.9342, 0.6455], ["H", "2i", 0.2689, 0.4709, 0.0557], ["H", "2i", 0.3806, 0.8676, 0.2223], ["H", "2i", 0.4981, 0.2443, 0.0321], ["S", "2i", 0.321, 0.3758, 0.4036], ["F", "2i", 0.0919, 0.7569, 0.068], ["F", "2i", 0.1058, 0.0517, 0.1732], ["F", "2i", 0.2547, 0.9588, 0.8848]], "relaxed_in": "r²SCAN+rVV10", "starting_structure": "a measured one from the Crystallography Open Database"}, "values": {"band_gap_eV": 4.33, "gap_type": "direct", "valence_top_at": "zone-boundary point k = (0.5, 0.5, 0.5)", "conduction_bottom_at": "zone-boundary point k = (0.5, 0.5, 0.5)", "least_direct_gap_eV": 4.33, "band_gap_with_spin_orbit_eV": 4.33}, "ground_state": {"method": "r²SCAN+rVV10", "program": "dft", "energy_above_hull_meV_per_atom": 40, "band_gap_eV": 3.48, "magnetic_order": "none"}, "notes_on_the_results": {"notes": ["The conduction bands are as low at a point near k = (0.35, 0.29, 0.5), to within 0.01 eV.", "Spin–orbit coupling doesn't change the gap in r²SCAN on this structure, and so is taken not to change HSE06's."]}, "run_times": {"this_property": ["HSE06 single point with band energies (35 atoms, 3×3×3 k-mesh, bands at 9 k-points): 18 s on 16 vCPUs (AMD EPYC).", "r²SCAN single point, 2 runs (35 atoms): 7 s (36 k-points) and 14 s (140 k-points) on 16 vCPUs (AMD EPYC).", "r²SCAN single point with band energies, 3 runs (35 atoms, 36 k-points): from 7 s (bands at 30 k-points) to 12 s (bands at 141 k-points) on 16 vCPUs (AMD EPYC), summing to 29 s.", "r²SCAN+SOC single point with band energies (35 atoms, 36 k-points, with a search for the band edges over many further k-points): 19 s on 16 vCPUs (AMD EPYC).", "Together these used 23 vCPU-minutes.", "Of these, the runs added for a study of the band edges with spin–orbit coupling (methods run: r²SCAN, r²SCAN+SOC) used 18 vCPU-minutes.", "A calculation may also rest on runs that weren't added for it."]}}